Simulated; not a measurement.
{"formula": "MnF4", "space_group": "Pnma", "property": "magnetic ground state among collinear orders", "method": {"name": "r²SCAN+U+rVV10 (U = 1.7 eV on Mn)", "program": "dft", "known_error": "On oxides and halides with a U in our tests, it told rightly whether a magnet has a net moment or is an antiferromagnet in 158 of 184, missed measured ordered moments by 0.3 μB on average, and gave an order to 10 of 11 that really have none. Its competing phases and elements may have used any of our builds. Put on one zero, their energies agreed within 0.13 meV per atom in nine of ten, but about one magnetic run in fifty ended in another state."}, "notes": ["The moments are spins alone, and a site's is that within a sphere whose radius is about 0.4 of its atom's shortest bond.", "A label such as F3 counts that element's sites, in the structure's order.", "In our tests on five chlorides and bromides, the gap in r²SCAN with a U was up to 1.5 eV too narrow. We have tested no fluoride, whose gap may be several eV too narrow."], "caution": "Some of these results are doubtful; see the notes after them.", "values": {"magnetic_order": "antiferromagnetic", "kind_of_order_is_decided_in_this_method": true, "net_moment_μB_per_formula_unit": 0.0, "site_moments_μB": {"Mn": [2.34, -2.34], "F3": [0.08, -0.08], "F5": [0.08, -0.08]}, "list_of_orders": [{"order": "the ground state's order (spins opposed in all of the Mn–Mn pairs at 2.99 Å, none at 3.54 Å and all at 4.91 Å)", "energy_meV_per_magnetic_atom": -3.2}, {"order": "spins opposed in all of the Mn–Mn pairs at 2.99 Å, none at 3.54 Å and none at 4.91 Å", "energy_meV_per_magnetic_atom": -3.1}, {"order": "spins opposed in half of the Mn–Mn pairs at 2.99 Å, none at 3.54 Å and half at 4.91 Å", "energy_meV_per_magnetic_atom": -1.5}, {"order": "spins opposed in 3/4 of the Mn–Mn pairs at 2.99 Å, 1/4 at 3.54 Å and 3/4 at 4.91 Å", "energy_meV_per_magnetic_atom": -1.2}, {"order": "parallel spins", "energy_meV_per_magnetic_atom": 0}, {"order": "spins opposed in all of the Mn–Mn pairs at 2.99 Å, all at 3.54 Å and all at 4.91 Å", "energy_meV_per_magnetic_atom": 1.4}]}, "structure": {"cell": {"a": 7.089, "b": 8.039, "c": 9.079}, "sites": [["Mn", "8d", 0.14, 0.0636, 0.2503], ["F", "4c", 0.0916, 0.25, 0.1249], ["F", "4c", 0.188, 0.25, 0.3762], ["F", "8d", 0.0897, 0.5791, 0.1175], ["F", "8d", 0.11, 0.5752, 0.6868], ["F", "8d", 0.1901, 0.576, 0.3864]], "relaxed_in": "r²SCAN+U+rVV10 (U = 1.7 eV on Mn)", "starting_structure": "a guess, made by putting other elements into another crystal's structure, and relaxing or resizing it with learned potentials"}, "ground_state": {"method": "r²SCAN+U+rVV10", "program": "dft", "energy_above_hull_meV_per_atom": 38}, "notes_on_the_results": {"notes": ["By their coarse meshes of k-points, the list's energies can be several meV off.", "The crystal lies 38 meV per atom above another structure of this formula, one from the Materials Project in space group I4_1/a.", "Spins are opposed in all of the Mn–Mn pairs at 3.00 Å and in none at 3.54 Å. The spins form alternating (011) layers, 2.2 to 3.8 Å apart. The pairs that F bridges at over 140° are Mn–F–Mn at 3.54 Å (144°), all parallel.", "This is the lowest state found from 41 collinear starts. The list's distances and energies, per Mn, are from rougher runs with fewer k-points, on the structure relaxed from parallel spins. With the two compared states relaxed and with the full k-points, this state lies 3.4 meV per Mn below parallel spins. The list leaves out further states, from −1.1 up."]}}